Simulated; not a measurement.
{"formula": "LaAuTe2", "space_group": "Pbcm", "property": "spin–orbit splittings at the band edges", "method": {"name": "r²SCAN with spin–orbit coupling", "program": "dft", "known_error": "In our tests on 11 semiconductors with no atom heavier than tellurium, r²SCAN's split-off energies were typically 5% under the measured ones (in Carrier and Wei, arXiv:cond-mat/0403409), while its gaps are usually too narrow, and its spin splittings have had only one test against measurement (Sakano et al., arXiv:1205.3005)."}, "notes": ["The bands, and so the gap, were made self-consistent with spin–orbit coupling, with no atom moved.", "The crystal has an inversion, which with time reversal keeps every level twofold, so no band's spins are split.", "Coordinates of k are in the reciprocal axes of the conventional cell.", "The remaining notes are on the crystal's structure and ground state.", "Without spin–orbit coupling, a narrow gap in r²SCAN+rVV10 of a compound of Sb, Te, Hg or Tl can be too wide as well as too narrow.", "With spin–orbit coupling a gap in r²SCAN+rVV10 is usually too narrow, so it needn't be nearer the real one than the gap without."], "caution": "Some of these results are doubtful; see the notes after them.", "values": {"r²SCAN_gap_without_the_coupling_eV": 0.97, "r²SCAN_gap_with_the_coupling_eV": 0.77, "valence_top_at": "Γ", "conduction_bottom_at": "near k = (0, 0, 0.46)", "valence_spin_splitting_meV": 0, "valence_spin_splitting_coefficient_α_eV_Å": 0, "conduction_spin_splitting_meV": 0, "conduction_spin_splitting_coefficient_α_eV_Å": 0}, "structure": {"cell": {"a": 6.837, "b": 8.085, "c": 8.445}, "sites": [["La", "4d", 0.1765, 0.0449, 0.25], ["Au", "4c", 0.4927, 0.25, 0], ["Te", "4c", 0.9083, 0.25, 0], ["Te", "4d", 0.3655, 0.4229, 0.25]], "relaxed_in": "r²SCAN+rVV10", "starting_structure": "a calculated one from the Open Quantum Materials Database"}, "ground_state": {"method": "r²SCAN+rVV10", "program": "dft", "energy_above_hull_meV_per_atom": 25, "magnetic_order": "none"}, "notes_on_the_results": {"notes": ["Without the coupling, the valence edge at Γ has three levels within 452 meV. With it, the second pair of levels there lies 236 meV lower than the first, and the third 682 meV lower. The closest fit to one threefold level has a split-off energy of 425 meV. That doesn't count as a value, since levels so far apart may be unrelated, and fit by chance.", "Without the coupling, the conduction edge isn't a threefold level that lies clear of the other bands, so it gets no split-off energy."]}, "run_times": {"this_property": ["r²SCAN single point, 2 runs (16 atoms): 27 s (24 k-points) and 55 s (96 k-points) on 4 vCPUs (AMD EPYC).", "r²SCAN single point with band energies, 2 runs (16 atoms, 24 k-points): 16 s (bands at 26 k-points) and 18 s (bands at 57 k-points) on 16 vCPUs (AMD EPYC).", "r²SCAN single point with band energies, 4 runs (16 atoms, 24 k-points): from 31 s (bands at 18 k-points) to 47 s (bands at 25 k-points) on 4 vCPUs (AMD EPYC), summing to 2.5 min.", "r²SCAN+SOC single point with band energies (16 atoms, 24 k-points, with a search for the band edges over many further k-points): 33 s on 16 vCPUs (AMD EPYC).", "Together these used 34 vCPU-minutes."]}}